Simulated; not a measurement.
{"formula": "BaCuB2O5", "space_group": "C2", "property": "relaxed structure and ground state", "method": {"name": "HSEsol", "program": "dft", "in_general": "The crystal is relaxed with density functional theory in a plane-wave PAW code, using HSEsol, a hybrid of PBEsol with a quarter of exact exchange at short range, with spin. DFT starts from a learned potential's guess (PET-MAD or PET-OMat) where that lies near the starting structure, and from the starting structure too where the guess goes far. A few collinear magnetic orders are tried wherever a moment survives, and the relaxation keeps the starting symmetry unless such an order lowers it. All this is at 0 K, for perfectly ordered crystals, without zero-point energy, spin–orbit coupling, a Hubbard U or long-range dispersion forces. Here r²SCAN relaxes each crystal first and searches its magnetic orders. HSEsol then relaxes it again on a coarser k-mesh, and its energy is corrected to the usual mesh by the change that r²SCAN shows between the two. In HSE06, where we tested it, that leaves an error of about 2 meV per atom in an insulator, and up to 20 in a metal. Where both functionals give a crystal no moments and a gap of over 0.15 eV, and r²SCAN shows that the coarser mesh displaces its structure, that is corrected in the same way.", "caveats": ["HSEsol keeps HSE06's screening length, which HSE06's authors chose partly by its agreement with 13 solids' measured band gaps, and this crystal may have been among them."]}, "structure": {"cell": {"a": 6.416, "b": 9.083, "c": 3.986, "beta": 96.21}, "sites": [["Ba", "2a", 0, 0, 0], ["Cu", "2b", 0, 0.5893, 0.5], ["B", "4c", 0.18, 0.304, 0.4045], ["O", "2b", 0, 0.2339, 0.5], ["O", "4c", 0.1863, 0.7234, 0.7571], ["O", "4c", 0.2163, 0.4485, 0.4705]], "relaxed_in": "HSEsol", "starting_structure": "a measured one from the Crystallography Open Database", "before_relaxation": {"space_group": "C2", "cell": {"a": 6.485, "b": 9.165, "c": 3.971, "beta": 96.14}, "sites": [["Ba", "2a", 0, 0, 0], ["Cu", "2b", 0, 0.5898, 0.5], ["B", "4c", 0.1792, 0.3087, 0.4], ["O", "2b", 0, 0.238, 0.5], ["O", "4c", 0.1868, 0.7279, 0.757], ["O", "4c", 0.2137, 0.4529, 0.465]]}}, "values": {"volume_Å3_per_atom": 12.83, "density_g_per_cm3": 4.35, "formation_energy_eV_per_atom": -2.384, "band_gap_eV": 3.79, "least_direct_gap_eV": 4.2, "magnetic_order": "ferromagnetic", "net_spin_moment_μB_per_formula_unit": 1.0, "largest_atomic_spin_moment_μB": 0.74}, "measured": ["Measured at an unlisted temperature: a = 6.485 Å, b = 9.165 Å, c = 3.971 Å and β = 96.14° (Smith and Keszler, Journal of Solid State Chemistry, 1997; COD 1510883). The relaxed volume is 1.6% smaller. In the measured cell, the relaxed fractional coordinates put every atom within 0.04 Å of its measured place."], "notes_on_the_results": {"notes": ["Relaxed BaCuB₂O₅: space group C2, 9 atoms in the primitive cell, 12.83 Å³ per atom, 4.35 g/cm³", "Neighbours: Ba has 10 O at 2.68 to 2.99 Å. Cu has 4 O (2 at 1.90 and 2 at 1.92 Å) [CuO₄, with angles of 92, 95, 101 and 144°]. B has 3 O (1 at 1.34, 1 at 1.35 and 1 at 1.41 Å). O1 has 2 B at 1.41 Å (126° apart) and 2 Ba at 2.91 Å. O2 has 1 B at 1.34 Å, 1 Cu at 1.92 Å (B–O–Cu 119°) and 2 Ba at 2.95 and 2.99 Å. O3 has 1 B at 1.35 Å, 1 Cu at 1.90 Å (B–O–Cu 124°) and 2 Ba at 2.68 and 2.79 Å. The shortest Ba–B distance is 3.27 Å, Ba–Cu 3.68 Å, Ba–Ba 3.99 Å and Cu–Cu 3.99 Å.", "Formation energy: −2.384 eV per atom, from bcc Ba (space group Im-3m), fcc Cu (space group Fm-3m), α-rhombohedral B (space group R-3m) and O₂ molecules.", "Magnetism: undecided, since HSEsol can't rank its best parallel and opposed orders. The results here are for the one that is ferromagnetic, with a net moment of 1.00 μB per formula unit (μ₀M = 0.101 T). The moments within atomic spheres, whose radii are about 0.4 of each atom's shortest bond and so grow with it, are Cu 0.74, O2 0.04, O3 0.05 μB. r²SCAN searched the magnetic orders from nine collinear starts, and its best with opposed spins was then relaxed in HSEsol, as were parallel spins. In HSEsol it lies 0.1 meV per Cu below them, which is too little to rank them. In r²SCAN itself, the best order with opposed spins lies 0.3 meV per Cu below parallel spins.", "r²SCAN had relaxed the crystal to 13.16 Å³ per atom.", "Band gap (HSEsol): 3.79 eV, from the top of the valence bands at the zone-boundary point k = (0, 1, 0) in the majority spin to the bottom of the conduction bands at a point near k = (0.3, 0, 0.09) in the other. The least direct gap within one spin is 4.20 eV, at Γ. On this structure r²SCAN's gap is 1.61 eV, and its least direct gap within one spin is 1.96 eV. Here k is in the reciprocal axes of the conventional cell."]}, "run_times": {"this_calculation": ["r²SCAN single point, 11 runs: from 6 s (9 atoms, 54 k-points, light settings) to 49 s (18 atoms, 32 k-points, spin-polarised, light settings) on 4 vCPUs (Intel Xeon), summing to 4.7 min.", "r²SCAN single point, 7 runs (spin-polarised): from 11 s (36 atoms, 16 k-points, light settings) to 38 s (9 atoms, 360 k-points) on 16 vCPUs, summing to 2.3 min.", "r²SCAN relaxation (9 atoms, 80 k-points, spin-polarised, 6 steps): 19 s on 16 vCPUs (AMD EPYC).", "HSEsol single point, 4 runs (spin-polarised): from 80 s (9 atoms, 48 k-points) to 2.8 min (18 atoms, 24 k-points) on 16 vCPUs, summing to 7.8 min.", "PBEsol+U single point, 4 runs (spin-polarised): from 9 s (9 atoms, 24 k-points) to 12 s (18 atoms, 12 k-points) on 4 vCPUs (Intel Xeon), summing to 41 s.", "PBEsol+U search for the lowest filling of the orbitals, 2 runs (spin-polarised, light settings): 7 s (9 atoms, 24 k-points) and 10 s (18 atoms, 12 k-points) on 4 vCPUs (Intel Xeon).", "HSEsol relaxation, 2 runs (spin-polarised, 6 steps): 5.3 min (9 atoms, 48 k-points) and 11 min (18 atoms, 24 k-points) on 16 vCPUs.", "r²SCAN single point with band energies, 3 runs (9 atoms, 360 k-points, spin-polarised): from 16 s (bands at 20 k-points) to 31 s (bands at 162 k-points) on 16 vCPUs, summing to 68 s.", "HSEsol single point with band energies (9 atoms, 80 k-points, bands at 2 k-points, spin-polarised): 95 s on 16 vCPUs (Intel Xeon).", "Together these used 8.3 vCPU-hours."]}}